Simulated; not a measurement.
{"material": "MgS₀.₄₃₇₅Te₀.₅₆₂₅/AlAs₀.₀₆₂₅Sb₀.₉₃₇₅ on InAs(110)", "family": "junctions between semiconductors of different families", "design": {"substrate": "InAs", "face": "110", "first": "MgS0.4375Te0.5625", "second": "AlAs0.0625Sb0.9375"}, "junction": "MgS₀.₄₃₇₅Te₀.₅₆₂₅/AlAs₀.₀₆₂₅Sb₀.₉₃₇₅ on InAs(110)", "substrate": "InAs", "face": "110", "method": "VASP. Each layer is strained to the substrate's lattice and relaxed in r²SCAN+rVV10. Its band edges are HSE06's, plus the shift that spin–orbit coupling gives the valence edge in r²SCAN. A superlattice of the two, relaxed in r²SCAN, lines them up. An alloy's conduction edge is the centre of its lowest unfolded valley. Its valence edge comes from the centre of its cell's three top levels, split again by the standard three-band formula, with its parents' calculated splitting under this strain and the cell's own strength of spin–orbit coupling.", "check_against_measurements": {"summary": "Against 14 measured junctions between families, the barrier for holes missed by 0.38 eV on average and by up to 0.75. Ten have germanium or its tin alloy as one side, six of them from one laboratory, and all ten steps came out too large in size. Only two join a III–V to a II–VI, and both came out about 0.2 eV too small. The other two, with silicon and copper chloride, came out 0.6 eV too small, and silicon-rich layers were left out of these rules after that was seen. Ten were measured on (001), where the offset depends on the interface's make-up, and all were calculated on (110). Barriers for electrons missed by 0.34 on average, their changes were no better than predicting none, and the gaps weren't scored.", "properties": {"barrier for holes": {"bar": "missed, with values 0.38 eV off on average against a bar of 0.34, though its error in a change is 0.17 where predicting no change has 0.49", "least_change_taken_as_resolved": "0.65 eV"}}, "failed": {"barrier for electrons": "an error in a change of 0.34 eV, against a bar of 0.17 and 0.33 for predicting no change"}}, "limits": "The atoms are at rest and the interfaces abrupt. Each layer is taken as coherent and uniform, whether or not it could be grown so. This method's gaps are mostly too small, by up to about 0.3 eV in cubic III–V compounds, 0.5 in cubic II–VI ones and 0.9 in ZnO, so it can close a narrow gap that is really open. Real interfaces between families mix and dope each other, which is left out. Against the centre of the top levels in cells of 256 atoms, in r²SCAN without spin–orbit coupling, an alloy's valence edge was mostly within 0.04 eV, but up to 0.12 too low in alloys of very unlike anions, whose highest, partly localised level lay up to 0.18 above it. The small cell also mixes the valleys, so the conduction edge can lie 0.3 eV above the cell's lowest level, and is then uncertain by about 0.1.", "definition": "A barrier is the step in energy that a carrier meets in passing from the first layer into the second, as the mean of the superlattice's two interfaces. For electrons it is the second layer's conduction edge less the first's, and for holes the first layer's valence edge less the second's.", "barriers_eV": {"HSE06": {"electrons": 0.117, "holes": -1.49}, "HSE06 with spin–orbit coupling": {"electrons": 0.117, "holes": -1.513}}, "alignment_as_calculated": "of type II, with electrons in the first layer and holes in the second, whose edges lie 1.31 eV apart, though its smaller barrier is near enough to zero for the method's error to change the type", "first_layer": {"material": "MgS0.4375Te0.5625", "cell": "one special quasirandom structure of 32 atoms", "unstrained_a_by_Vegards_law_A": 6.1, "mean_strain_in_plane_percent": -0.23, "strain_along_growth_axis_percent": 0.02, "mean_tensile_stress_in_plane_GPa": 0.1, "mean_bond_lengths_A": {"Mg–S": 2.489, "Mg–Te": 2.77}, "band_gap_eV": {"HSE06": 2.989, "HSE06 with spin–orbit coupling": 2.823}, "HSE06_valleys_above_conduction_edge_eV": {"Γ": [0.0], "X": [0.41, 0.4, 0.35], "Δ": [0.58, 0.58, 0.52], "L": [1.25, 1.25, 1.21, 1.21]}, "splitting_of_top_two_valence_bands_from_its_parents_under_this_strain_eV": 0.018, "small_cells_own_highest_level_above_the_valence_edge_eV": 0.082, "structure_before_relaxing": {"cell_A": [[8.607, 0.0, 0.0], [0.0, 12.172, 0.0], [0.0, 0.0, 8.639]], "symbols": ["Mg", "S", "Mg", "S", "Mg", "Te", "Mg", "Te", "Mg", "S", "Mg", "S", "Mg", "Te", "Mg", "S", "Mg", "Te", "Mg", "Te", "Mg", "Te", "Mg", "Te", "Mg", "S", "Mg", "S", "Mg", "Te", "Mg", "Te"], "positions_A": [[0.0, 0.0, 1.08], [0.0, 1.522, 3.239], [2.152, 3.043, 3.239], [2.152, 4.564, 1.08], [0.0, 0.0, 5.399], [0.0, 1.522, 7.559], [2.152, 3.043, 7.559], [2.152, 4.564, 5.399], [0.0, 6.086, 1.08], [0.0, 7.608, 3.239], [2.152, 9.129, 3.239], [2.152, 10.65, 1.08], [0.0, 6.086, 5.399], [0.0, 7.608, 7.559], [2.152, 9.129, 7.559], [2.152, 10.65, 5.399], [4.303, 0.0, 1.08], [4.303, 1.522, 3.239], [6.455, 3.043, 3.239], [6.455, 4.564, 1.08], [4.303, 0.0, 5.399], [4.303, 1.522, 7.559], [6.455, 3.043, 7.559], [6.455, 4.564, 5.399], [4.303, 6.086, 1.08], [4.303, 7.608, 3.239], [6.455, 9.129, 3.239], [6.455, 10.65, 1.08], [4.303, 6.086, 5.399], [4.303, 7.608, 7.559], [6.455, 9.129, 7.559], [6.455, 10.65, 5.399]]}, "structure_after_relaxing": {"cell_A": [[8.607, 0.0, 0.0], [0.0, 12.172, 0.0], [0.0, 0.0, 8.628]], "symbols": ["Mg", "S", "Mg", "S", "Mg", "Te", "Mg", "Te", "Mg", "S", "Mg", "S", "Mg", "Te", "Mg", "S", "Mg", "Te", "Mg", "Te", "Mg", "Te", "Mg", "Te", "Mg", "S", "Mg", "S", "Mg", "Te", "Mg", "Te"], "positions_A": [[0.003, -0.224, 1.263], [0.073, 1.396, 3.155], [1.957, 3.011, 3.05], [2.121, 4.628, 1.185], [0.221, -0.006, 5.181], [0.082, 1.382, 7.603], [2.152, 3.235, 7.766], [2.123, 4.606, 5.324], [0.178, 6.151, 1.263], [0.045, 7.743, 3.151], [2.127, 9.15, 3.219], [2.11, 10.59, 1.176], [0.002, 6.366, 5.18], [0.071, 7.691, 7.603], [2.122, 9.5, 7.542], [2.121, 10.586, 5.285], [4.301, -0.389, 1.148], [4.24, 1.455, 3.172], [6.653, 2.792, 3.222], [6.478, 4.62, 1.154], [4.131, -0.175, 5.351], [4.242, 1.387, 7.625], [6.475, 3.014, 7.537], [6.472, 4.625, 5.297], [4.119, 6.101, 1.303], [4.222, 7.733, 3.17], [6.431, 8.939, 3.052], [6.489, 10.588, 1.202], [4.289, 6.324, 5.195], [4.237, 7.709, 7.627], [6.483, 9.29, 7.753], [6.515, 10.59, 5.296]]}}, "second_layer": {"material": "AlAs0.0625Sb0.9375", "cell": "one special quasirandom structure of 32 atoms", "unstrained_a_by_Vegards_law_A": 6.133, "mean_strain_in_plane_percent": -0.77, "strain_along_growth_axis_percent": 0.53, "mean_tensile_stress_in_plane_GPa": -0.9, "mean_bond_lengths_A": {"Al–As": 2.507, "Al–Sb": 2.657}, "band_gap_eV": {"HSE06": 1.615, "HSE06 with spin–orbit coupling": 1.426}, "HSE06_valleys_above_conduction_edge_eV": {"X": [0.07, 0.07, 0.0], "Δ": [0.08, 0.08, 0.01], "L": [0.34, 0.34, 0.22, 0.22], "Γ": [0.62]}, "splitting_of_top_two_valence_bands_from_its_parents_under_this_strain_eV": 0.065, "small_cells_own_highest_level_above_the_valence_edge_eV": -0.001, "structure_before_relaxing": {"cell_A": [[8.607, 0.0, 0.0], [0.0, 12.172, 0.0], [0.0, 0.0, 8.714]], "symbols": ["Al", "As", "Al", "Sb", "Al", "Sb", "Al", "Sb", "Al", "Sb", "Al", "Sb", "Al", "Sb", "Al", "Sb", "Al", "Sb", "Al", "Sb", "Al", "Sb", "Al", "Sb", "Al", "Sb", "Al", "Sb", "Al", "Sb", "Al", "Sb"], "positions_A": [[0.0, 0.0, 1.089], [0.0, 1.522, 3.268], [2.152, 3.043, 3.268], [2.152, 4.564, 1.089], [0.0, 0.0, 5.446], [0.0, 1.522, 7.624], [2.152, 3.043, 7.624], [2.152, 4.564, 5.446], [0.0, 6.086, 1.089], [0.0, 7.608, 3.268], [2.152, 9.129, 3.268], [2.152, 10.65, 1.089], [0.0, 6.086, 5.446], [0.0, 7.608, 7.624], [2.152, 9.129, 7.624], [2.152, 10.65, 5.446], [4.303, 0.0, 1.089], [4.303, 1.522, 3.268], [6.455, 3.043, 3.268], [6.455, 4.564, 1.089], [4.303, 0.0, 5.446], [4.303, 1.522, 7.624], [6.455, 3.043, 7.624], [6.455, 4.564, 5.446], [4.303, 6.086, 1.089], [4.303, 7.608, 3.268], [6.455, 9.129, 3.268], [6.455, 10.65, 1.089], [4.303, 6.086, 5.446], [4.303, 7.608, 7.624], [6.455, 9.129, 7.624], [6.455, 10.65, 5.446]]}, "structure_after_relaxing": {"cell_A": [[8.607, 0.0, 0.0], [0.0, 12.172, 0.0], [0.0, 0.0, 8.719]], "symbols": ["Al", "As", "Al", "Sb", "Al", "Sb", "Al", "Sb", "Al", "Sb", "Al", "Sb", "Al", "Sb", "Al", "Sb", "Al", "Sb", "Al", "Sb", "Al", "Sb", "Al", "Sb", "Al", "Sb", "Al", "Sb", "Al", "Sb", "Al", "Sb"], "positions_A": [[-0.0, 0.095, 1.198], [-0.0, 1.517, 3.27], [2.045, 2.959, 3.27], [2.135, 4.527, 1.112], [-0.0, 0.095, 5.342], [0.0, 1.503, 7.629], [2.144, 3.048, 7.629], [2.135, 4.527, 5.427], [0.0, 6.089, 1.09], [0.0, 7.601, 3.27], [2.152, 9.139, 3.27], [2.129, 10.676, 1.107], [0.0, 6.089, 5.45], [-0.0, 7.603, 7.629], [2.136, 9.164, 7.629], [2.129, 10.676, 5.432], [4.303, 0.008, 1.096], [4.303, 1.526, 3.27], [6.562, 2.959, 3.27], [6.472, 4.527, 1.112], [4.303, 0.008, 5.443], [4.303, 1.516, 7.629], [6.463, 3.048, 7.629], [6.472, 4.527, 5.427], [4.303, 6.064, 1.105], [4.303, 7.599, 3.27], [6.455, 9.139, 3.27], [6.478, 10.676, 1.107], [4.303, 6.064, 5.434], [4.303, 7.602, 7.629], [6.471, 9.164, 7.629], [6.478, 10.676, 5.432]]}}, "superlattice_before_relaxing": {"cell_A": [[8.607, 0.0, 0.0], [0.0, 12.172, 0.0], [0.0, 0.0, 34.695]], "symbols": ["Mg", "S", "Mg", "S", "Mg", "Te", "Mg", "Te", "Mg", "S", "Mg", "S", "Mg", "Te", "Mg", "S", "Mg", "Te", "Mg", "Te", "Mg", "Te", "Mg", "Te", "Mg", "S", "Mg", "S", "Mg", "Te", "Mg", "Te", "Mg", "S", "Mg", "S", "Mg", "Te", "Mg", "Te", "Mg", "S", "Mg", "S", "Mg", "Te", "Mg", "S", "Mg", "Te", "Mg", "Te", "Mg", "Te", "Mg", "Te", "Mg", "S", "Mg", "S", "Mg", "Te", "Mg", "Te", "Al", "As", "Al", "Sb", "Al", "Sb", "Al", "Sb", "Al", "Sb", "Al", "Sb", "Al", "Sb", "Al", "Sb", "Al", "Sb", "Al", "Sb", "Al", "Sb", "Al", "Sb", "Al", "Sb", "Al", "Sb", "Al", "Sb", "Al", "Sb", "Al", "As", "Al", "Sb", "Al", "Sb", "Al", "Sb", "Al", "Sb", "Al", "Sb", "Al", "Sb", "Al", "Sb", "Al", "Sb", "Al", "Sb", "Al", "Sb", "Al", "Sb", "Al", "Sb", "Al", "Sb", "Al", "Sb", "Al", "Sb"], "positions_A": [[0.003, 11.948, 1.263], [0.073, 1.396, 3.155], [1.957, 3.011, 3.05], [2.121, 4.628, 1.185], [0.221, 12.166, 5.181], [0.082, 1.382, 7.603], [2.152, 3.235, 7.766], [2.123, 4.606, 5.324], [0.178, 6.151, 1.263], [0.045, 7.743, 3.151], [2.127, 9.15, 3.219], [2.11, 10.59, 1.176], [0.002, 6.366, 5.18], [0.071, 7.691, 7.603], [2.122, 9.5, 7.542], [2.121, 10.586, 5.285], [4.301, 11.783, 1.148], [4.24, 1.455, 3.172], [6.653, 2.792, 3.222], [6.478, 4.62, 1.154], [4.131, 11.997, 5.351], [4.242, 1.387, 7.625], [6.475, 3.014, 7.537], [6.472, 4.625, 5.297], [4.119, 6.101, 1.303], [4.222, 7.733, 3.17], [6.431, 8.939, 3.052], [6.489, 10.588, 1.202], [4.289, 6.324, 5.195], [4.237, 7.709, 7.627], [6.483, 9.29, 7.753], [6.515, 10.59, 5.296], [0.003, 11.948, 9.892], [0.073, 1.396, 11.783], [1.957, 3.011, 11.678], [2.121, 4.628, 9.813], [0.221, 12.166, 13.81], [0.082, 1.382, 16.231], [2.152, 3.235, 16.394], [2.123, 4.606, 13.952], [0.178, 6.151, 9.892], [0.045, 7.743, 11.779], [2.127, 9.15, 11.847], [2.11, 10.59, 9.804], [0.002, 6.366, 13.809], [0.071, 7.691, 16.231], [2.122, 9.5, 16.17], [2.121, 10.586, 13.913], [4.301, 11.783, 9.776], [4.24, 1.455, 11.801], [6.653, 2.792, 11.85], [6.478, 4.62, 9.782], [4.131, 11.997, 13.979], [4.242, 1.387, 16.253], [6.475, 3.014, 16.165], [6.472, 4.625, 13.925], [4.119, 6.101, 9.931], [4.222, 7.733, 11.798], [6.431, 8.939, 11.68], [6.489, 10.588, 9.831], [4.289, 6.324, 13.824], [4.237, 7.709, 16.255], [6.483, 9.29, 16.381], [6.515, 10.59, 13.924], [8.607, 0.095, 18.454], [8.607, 1.517, 20.526], [2.045, 2.959, 20.526], [2.135, 4.527, 18.368], [8.607, 0.095, 22.598], [8.607, 1.503, 24.886], [2.144, 3.048, 24.886], [2.135, 4.527, 22.684], [8.607, 6.089, 18.346], [8.607, 7.601, 20.526], [2.152, 9.139, 20.526], [2.129, 10.676, 18.363], [8.607, 6.089, 22.706], [8.607, 7.603, 24.886], [2.136, 9.164, 24.886], [2.129, 10.676, 22.689], [4.303, 0.008, 18.352], [4.303, 1.526, 20.526], [6.562, 2.959, 20.526], [6.472, 4.527, 18.368], [4.303, 0.008, 22.7], [4.303, 1.516, 24.886], [6.463, 3.048, 24.886], [6.472, 4.527, 22.684], [4.303, 6.064, 18.361], [4.303, 7.599, 20.526], [6.455, 9.139, 20.526], [6.478, 10.676, 18.363], [4.303, 6.064, 22.691], [4.303, 7.602, 24.886], [6.471, 9.164, 24.886], [6.478, 10.676, 22.689], [8.607, 0.095, 27.173], [8.607, 1.517, 29.245], [2.045, 2.959, 29.245], [2.135, 4.527, 27.087], [8.607, 0.095, 31.317], [8.607, 1.503, 33.605], [2.144, 3.048, 33.605], [2.135, 4.527, 31.403], [8.607, 6.089, 27.065], [8.607, 7.601, 29.245], [2.152, 9.139, 29.245], [2.129, 10.676, 27.083], [8.607, 6.089, 31.425], [8.607, 7.603, 33.605], [2.136, 9.164, 33.605], [2.129, 10.676, 31.408], [4.303, 0.008, 27.072], [4.303, 1.526, 29.245], [6.562, 2.959, 29.245], [6.472, 4.527, 27.087], [4.303, 0.008, 31.419], [4.303, 1.516, 33.605], [6.463, 3.048, 33.605], [6.472, 4.527, 31.403], [4.303, 6.064, 27.08], [4.303, 7.599, 29.245], [6.455, 9.139, 29.245], [6.478, 10.676, 27.083], [4.303, 6.064, 31.41], [4.303, 7.602, 33.605], [6.471, 9.164, 33.605], [6.478, 10.676, 31.408]]}, "superlattice_after_relaxing": {"cell_A": [[8.607, 0.0, 0.0], [0.0, 12.172, 0.0], [0.0, 0.0, 34.695]], "symbols": ["Mg", "S", "Mg", "S", "Mg", "Te", "Mg", "Te", "Mg", "S", "Mg", "S", "Mg", "Te", "Mg", "S", "Mg", "Te", "Mg", "Te", "Mg", "Te", "Mg", "Te", "Mg", "S", "Mg", "S", "Mg", "Te", "Mg", "Te", "Mg", "S", "Mg", "S", "Mg", "Te", "Mg", "Te", "Mg", "S", "Mg", "S", "Mg", "Te", "Mg", "S", "Mg", "Te", "Mg", "Te", "Mg", "Te", "Mg", "Te", "Mg", "S", "Mg", "S", "Mg", "Te", "Mg", "Te", "Al", "As", "Al", "Sb", "Al", "Sb", "Al", "Sb", "Al", "Sb", "Al", "Sb", "Al", "Sb", "Al", "Sb", "Al", "Sb", "Al", "Sb", "Al", "Sb", "Al", "Sb", "Al", "Sb", "Al", "Sb", "Al", "Sb", "Al", "Sb", "Al", "As", "Al", "Sb", "Al", "Sb", "Al", "Sb", "Al", "Sb", "Al", "Sb", "Al", "Sb", "Al", "Sb", "Al", "Sb", "Al", "Sb", "Al", "Sb", "Al", "Sb", "Al", "Sb", "Al", "Sb", "Al", "Sb", "Al", "Sb"], "positions_A": [[0.005, 11.888, 1.094], [0.077, 1.216, 3.099], [1.975, 2.804, 2.921], [2.128, 4.458, 1.056], [0.208, 11.982, 5.119], [0.065, 1.224, 7.525], [2.144, 3.065, 7.615], [2.133, 4.435, 5.179], [0.193, 6.041, 1.183], [0.068, 7.585, 3.116], [2.151, 8.982, 3.15], [2.12, 10.457, 1.083], [0.009, 6.186, 5.131], [0.057, 7.527, 7.538], [2.113, 9.327, 7.476], [2.111, 10.412, 5.219], [4.302, 11.732, 0.933], [4.245, 1.249, 3.107], [6.648, 2.598, 3.162], [6.473, 4.503, 1.147], [4.117, 11.811, 5.291], [4.236, 1.225, 7.545], [6.456, 2.861, 7.46], [6.469, 4.459, 5.215], [4.106, 6.017, 1.198], [4.239, 7.585, 3.122], [6.458, 8.774, 2.915], [6.486, 10.45, 1.039], [4.289, 6.167, 5.129], [4.24, 7.556, 7.544], [6.479, 9.152, 7.63], [6.507, 10.42, 5.166], [0.006, 11.799, 9.822], [0.071, 1.22, 11.735], [1.969, 2.815, 11.518], [2.127, 4.446, 9.664], [0.194, 11.977, 13.776], [0.021, 1.331, 16.159], [2.141, 3.095, 16.134], [2.123, 4.476, 13.727], [0.19, 5.968, 9.811], [0.062, 7.575, 11.689], [2.146, 8.978, 11.723], [2.114, 10.444, 9.711], [-0.007, 6.197, 13.727], [0.032, 7.52, 16.177], [2.116, 9.318, 16.034], [2.111, 10.407, 13.797], [4.299, 11.65, 9.703], [4.243, 1.267, 11.776], [6.648, 2.624, 11.78], [6.473, 4.451, 9.709], [4.128, 11.795, 13.959], [4.282, 1.341, 16.157], [6.465, 3.046, 16.173], [6.468, 4.48, 13.824], [4.107, 5.939, 9.827], [4.24, 7.574, 11.692], [6.458, 8.774, 11.531], [6.489, 10.444, 9.708], [4.295, 6.164, 13.717], [4.257, 7.529, 16.179], [6.468, 9.184, 16.262], [6.506, 10.4, 13.782], [8.624, 0.186, 18.632], [8.609, 1.7, 20.62], [2.046, 3.139, 20.636], [2.134, 4.614, 18.435], [8.609, 0.255, 22.681], [8.61, 1.666, 24.968], [2.145, 3.216, 24.999], [2.135, 4.699, 22.797], [8.619, 6.155, 18.479], [8.604, 7.766, 20.587], [2.151, 9.301, 20.591], [2.124, 10.791, 18.408], [8.607, 6.259, 22.779], [8.608, 7.775, 24.961], [2.137, 9.336, 24.981], [2.131, 10.831, 22.768], [4.289, 0.098, 18.524], [4.304, 1.713, 20.613], [6.563, 3.146, 20.619], [6.474, 4.632, 18.423], [4.303, 0.168, 22.772], [4.301, 1.677, 24.959], [6.462, 3.208, 24.977], [6.473, 4.696, 22.784], [4.293, 6.125, 18.494], [4.307, 7.764, 20.583], [6.456, 9.314, 20.632], [6.483, 10.829, 18.477], [4.304, 6.235, 22.763], [4.303, 7.774, 24.963], [6.471, 9.333, 25.006], [6.478, 10.835, 22.805], [8.61, 0.261, 27.255], [8.608, 1.698, 29.311], [2.048, 3.136, 29.369], [2.134, 4.701, 27.204], [8.621, 0.286, 31.373], [8.633, 1.581, 33.698], [2.144, 3.178, 33.756], [2.138, 4.69, 31.561], [8.606, 6.263, 27.141], [8.602, 7.763, 29.33], [2.152, 9.296, 29.37], [2.13, 10.834, 27.195], [8.611, 6.264, 31.516], [8.62, 7.737, 33.71], [2.128, 9.296, 33.718], [2.13, 10.851, 31.532], [4.302, 0.169, 27.143], [4.306, 1.704, 29.297], [6.562, 3.141, 29.329], [6.473, 4.7, 27.169], [4.289, 0.206, 31.469], [4.275, 1.591, 33.712], [6.458, 3.07, 33.602], [6.47, 4.693, 31.504], [4.304, 6.236, 27.157], [4.308, 7.761, 29.33], [6.455, 9.313, 29.388], [6.479, 10.84, 27.209], [4.299, 6.247, 31.506], [4.287, 7.752, 33.712], [6.476, 9.268, 33.711], [6.476, 10.867, 31.555]]}, "run_times": ["r²SCAN+rVV10 relaxation of a strained layer in VASP, 2 runs (32 atoms): 1,185 to 5,193 s each on 16 vCPUs (Intel Xeon).", "r²SCAN and HSE06 levels of a strained layer in VASP, 2 runs (32 atoms): 619 to 1,352 s each on 16 vCPUs (AMD EPYC, Intel Xeon).", "r²SCAN levels of a strained layer, without and with spin–orbit coupling, in VASP, 2 runs (32 atoms): 618 to 863 s each on 16 vCPUs (AMD EPYC).", "r²SCAN relaxation of the superlattice in VASP (128 atoms): 2,358 s on 60 vCPUs (AMD EPYC)."]}